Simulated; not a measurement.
{"material": "amorphous Y₀.₈Ta₀.₂O₁.₇ on SiGe₃", "family": "amorphous insulators on silicon, germanium and other cubic channels", "design": {"channel": "SiGe3", "host": "Y", "guest": "Ta", "share": 0.2, "nitrogen": 0}, "what": "one periodic stack of amorphous Y₀.₈Ta₀.₂O₁.₇ and SiGe₃(001), with two interfaces", "formula": "Ta9Y35Ge64O91Si24", "method": "A stack is periodic, with two abrupt interfaces on SiGe₃(001), and has no native oxide, interlayer, hydrogen or fixed charge. The insulator has just enough extra anions to take the electrons of the faces' cut bonds. The channel is an unstrained, ordered cell of eight atoms, and not a random alloy. The insulator was melted and quenched between the faces by the learned potential PET-MAD, with every mass set to 25 u, under restraints that keep the channel whole, its back bonds free of anions, the anions apart and the film unpolarised. Then r²SCAN relaxed it for up to about eight steps at one k-point, with the channel's inner planes held, and lined up the two sides by the potentials at their atoms. The insulator's edges are medians over 6 cells of the glass alone, which PET-MAD quenched and r²SCAN relaxed. They are from PBE0 with 1/ε∞ of exact exchange, in one snapshot of PET-MAD's zero-point and 300 K vibrations. The channel's edges are HSE06's at r²SCAN's lattice, with the valence edge raised as spin–orbit coupling raises r²SCAN's. The code is our DFT code, but for the channel's lattice and spin–orbit shift and the glass's ε∞, which are VASP's.", "check_against_measurements": {"summary": "This method failed its check, against internal photoemission from one group on 12 channels and photoemission from seven groups on silicon. Between channels, a change in the insulator's conduction edge over the channel's valence edge was 0.68 eV off (root mean square), where 0.5 was allowed and predicting no change gives 0.70. A change of insulator was 0.69 eV off for electrons, against 0.64, and 0.87 for holes, against 0.92. Without silica, both were about twice as far off as predicting no change. Against internal photoemission, the conduction edges of insulators other than silica lay 0.5 eV too low on silicon, on average, and 0.5 eV too high on germanium. Barriers for holes were 0.7 eV too high on average, and Al₂O₃'s and HfO₂'s on silicon 0.9 to 2.3 eV too high. Nine of the alloy channels weren't compared, SiGe among them. The channel's gap, which the barrier for electrons subtracts, is unchecked, as are the density, the permittivity and the bonds.", "properties": {}}, "caveats": ["The potential feels no long-range field, and it sets where the ions near the interface end up, and so the interface's dipole. Melting eight pairs again in r²SCAN moved their mean barriers by up to 0.7 eV, and the standard errors leave that out.", "A stack has a gap if r²SCAN gives it over 0.3 eV at its one k-point. The others are averaged in, and the mean is unsound if they are the majority.", "By our own rule, a cell is partly crystallised if its cations' strongest Bragg peak is over half a perfect crystal's. Glassy ones have 0.15 to 0.4 of it, and some lie between.", "The hybrid's gaps of these glasses can miss those of real films by about 2 eV either way. Silica's is 9.9 eV against a measured 8.9 (Afanas'ev and Stesmans, 2000)."], "this_stack": {"electron_barrier_ev": 2.215, "hole_barrier_ev": 2.805, "r2scan_gap_at_one_k_point_ev": 1.007}, "mean_of_all_stacks": {"electron_barrier_ev": 2.164, "hole_barrier_ev": 2.856, "percent_with_a_gap": 90.0}, "partly_crystallised": false, "strongest_bragg_peak_of_the_cations": 0.369, "mean_atom_of_the_channel_faces": {"bonds_to_insulator_anions": 2.125, "bonds_to_insulator_cations": 0.0, "bonds_along_the_face": 0.0, "share_with_under_four_bonds": 0.0}, "largest_force_left_ev_angstrom": 0.112, "quench_ps": 13.8, "structure_from_learned_potential": {"lattice_angstrom": [[11.229, 0.0, 0.0], [0.0, 11.229, 0.0], [0.0, 0.0, 32.075]], "sites_fractional": [["Ge", 0.0453, 0.0345, 0.4519], ["Ge", 0.2184, 0.2241, 0.4494], ["Ge", 0.014, 0.5191, 0.4332], ["Ge", 0.2287, 0.7504, 0.4415], ["Ge", 0.5226, 0.0345, 0.442], ["Ge", 0.7321, 0.2399, 0.4332], ["Ge", 0.5274, 0.5157, 0.4366], ["Ge", 0.7509, 0.7387, 0.4328], ["Ge", 0.3709, 0.1344, 0.3974], ["Ge", 0.372, 0.6278, 0.3987], ["Ge", 0.8827, 0.1135, 0.3988], ["Ge", 0.8781, 0.6253, 0.3866], ["Si", 0.1334, 0.3707, 0.3969], ["Si", 0.1256, 0.8909, 0.3959], ["Si", 0.6245, 0.3773, 0.3894], ["Si", 0.6308, 0.8893, 0.3972], ["Si", 0.2541, 0.0031, 0.3522], ["Si", 0.2504, 0.4985, 0.353], ["Si", 0.7536, 0.0011, 0.3517], ["Si", 0.7499, 0.4979, 0.3482], ["Ge", 0.0002, 0.2509, 0.3533], ["Ge", 0.0085, 0.7604, 0.35], ["Ge", 0.4968, 0.2501, 0.3501], ["Ge", 0.5026, 0.7571, 0.3541], ["Ge", 0.1264, 0.1236, 0.3063], ["Ge", 0.3736, 0.3764, 0.3063], ["Ge", 0.1264, 0.6236, 0.3063], ["Ge", 0.3736, 0.8764, 0.3063], ["Ge", 0.6264, 0.1236, 0.3063], ["Ge", 0.8736, 0.3764, 0.3063], ["Ge", 0.6264, 0.6236, 0.3063], ["Ge", 0.8736, 0.8764, 0.3063], ["Ge", 0.0014, 0.9986, 0.2616], ["Ge", 0.2486, 0.2514, 0.2616], ["Ge", 0.0014, 0.4986, 0.2616], ["Ge", 0.2486, 0.7514, 0.2616], ["Ge", 0.5014, 0.9986, 0.2616], ["Ge", 0.7486, 0.2514, 0.2616], ["Ge", 0.5014, 0.4986, 0.2616], ["Ge", 0.7486, 0.7514, 0.2616], ["Ge", 0.3736, 0.1236, 0.2178], ["Ge", 0.3736, 0.6236, 0.2178], ["Ge", 0.8736, 0.1236, 0.2178], ["Ge", 0.8736, 0.6236, 0.2178], ["Si", 0.1264, 0.3764, 0.2178], ["Si", 0.1264, 0.8764, 0.2178], ["Si", 0.6264, 0.3764, 0.2178], ["Si", 0.6264, 0.8764, 0.2178], ["Si", 0.2486, 0.9986, 0.175], ["Si", 0.2486, 0.4986, 0.175], ["Si", 0.7486, 0.9986, 0.175], ["Si", 0.7486, 0.4986, 0.175], ["Ge", 0.0014, 0.2514, 0.175], ["Ge", 0.0014, 0.7514, 0.175], ["Ge", 0.5014, 0.2514, 0.175], ["Ge", 0.5014, 0.7514, 0.175], ["Ge", 0.1264, 0.1236, 0.1313], ["Ge", 0.3736, 0.3764, 0.1313], ["Ge", 0.1264, 0.6236, 0.1313], ["Ge", 0.3736, 0.8764, 0.1313], ["Ge", 0.6264, 0.1236, 0.1313], ["Ge", 0.8736, 0.3764, 0.1313], ["Ge", 0.6264, 0.6236, 0.1313], ["Ge", 0.8736, 0.8764, 0.1313], ["Ge", 0.0038, 0.0021, 0.0859], ["Ge", 0.2466, 0.2558, 0.0828], ["Ge", 0.001, 0.5017, 0.0859], ["Ge", 0.256, 0.7495, 0.0875], ["Ge", 0.496, 0.0039, 0.0873], ["Ge", 0.747, 0.2544, 0.0873], ["Ge", 0.5023, 0.4996, 0.0834], ["Ge", 0.7487, 0.7525, 0.0857], ["Ge", 0.3708, 0.1217, 0.04], ["Ge", 0.3808, 0.6342, 0.0395], ["Ge", 0.8813, 0.1387, 0.0445], ["Ge", 0.8741, 0.6261, 0.0416], ["Si", 0.1302, 0.3946, 0.0389], ["Si", 0.1454, 0.8857, 0.0463], ["Si", 0.6307, 0.3751, 0.0404], ["Si", 0.6299, 0.8894, 0.046], ["Si", 0.2677, 0.9838, 0.9951], ["Si", 0.2384, 0.5374, 0.996], ["Si", 0.7432, 0.0248, 0.0068], ["Si", 0.7655, 0.4866, 0.9991], ["Ge", 0.979, 0.2888, 0.9974], ["Ge", 0.0347, 0.7458, 0.0067], ["Ge", 0.5239, 0.2206, 0.9975], ["Ge", 0.499, 0.7875, 0.9976], ["Y", 0.422, 0.862, 0.9032], ["Y", 0.678, 0.2107, 0.5371], ["O", 0.723, 0.7423, 0.8697], ["O", 0.3202, 0.5069, 0.7281], ["O", 0.1661, 0.0196, 0.5712], ["Y", 0.7299, 0.8976, 0.9118], ["Y", 0.4906, 0.226, 0.6199], ["Y", 0.8697, 0.681, 0.7346], ["O", 0.0066, 0.4711, 0.82], ["Ta", 0.7314, 0.356, 0.861], ["Y", 0.2234, 0.1745, 0.8787], ["O", 0.1492, 0.959, 0.7905], ["Y", 0.6881, 0.4747, 0.6063], ["Ta", 0.18, 0.4213, 0.5996], ["O", 0.4323, 0.4029, 0.6521], ["O", 0.8744, 0.4612, 0.7344], ["O", 0.6357, 0.698, 0.6143], ["O", 0.6467, 0.6213, 0.4481], ["O", 0.68, 0.2874, 0.6394], ["O", 0.0783, 0.0573, 0.8748], ["O", 0.4552, 0.8509, 0.8322], ["Y", 0.5802, 0.8956, 0.5904], ["Y", 0.5084, 0.434, 0.8017], ["Y", 0.9529, 0.3092, 0.5139], ["Y", 0.2424, 0.7479, 0.5849], ["O", 0.0989, 0.3097, 0.6391], ["O", 0.3109, 0.4765, 0.9597], ["O", 0.6446, 0.1177, 0.989], ["Y", 0.9908, 0.0395, 0.933], ["O", 0.2422, 0.7807, 0.8913], ["Y", 0.2439, 0.6649, 0.6896], ["O", 0.4555, 0.662, 0.6864], ["Y", 0.625, 0.6078, 0.9053], ["O", 0.527, 0.9752, 0.7531], ["O", 0.2896, 0.2929, 0.4911], ["O", 0.2178, 0.8001, 0.4956], ["O", 0.3698, 0.0451, 0.8773], ["O", 0.4723, 0.2221, 0.9446], ["Y", 0.8467, 0.7239, 0.6024], ["O", 0.1889, 0.0385, 0.9584], ["Y", 0.0011, 0.396, 0.8937], ["O", 0.7871, 0.8934, 0.5825], ["O", 0.1244, 0.1039, 0.6996], ["O", 0.9932, 0.81, 0.8737], ["O", 0.7747, 0.3187, 0.4792], ["Y", 0.9181, 0.3261, 0.784], ["Ta", 0.5133, 0.1543, 0.8905], ["O", 0.0308, 0.7728, 0.5691], ["O", 0.0764, 0.6211, 0.727], ["Y", 0.6373, 0.7645, 0.7978], ["O", 0.394, 0.8517, 0.5655], ["Ta", 0.1122, 0.8171, 0.7618], ["O", 0.1832, 0.358, 0.8909], ["O", 0.5456, 0.3445, 0.566], ["O", 0.9005, 0.2535, 0.6889], ["Y", 0.7315, 0.3514, 0.7024], ["O", 0.5684, 0.7791, 0.9472], ["O", 0.3126, 0.0818, 0.7428], ["Y", 0.372, 0.0158, 0.804], ["O", 0.0011, 0.8681, 0.7195], ["O", 0.9471, 0.4957, 0.4835], ["O", 0.4109, 0.2721, 0.8673], ["O", 0.8082, 0.4926, 0.8844], ["O", 0.1072, 0.6425, 0.4522], ["Y", 0.9615, 0.9898, 0.5679], ["O", 0.2754, 0.538, 0.5672], ["O", 0.8542, 0.0083, 0.8854], ["O", 0.3671, 0.0915, 0.6483], ["O", 0.9891, 0.1261, 0.7729], ["Y", 0.8895, 0.2673, 0.6169], ["O", 0.7268, 0.1686, 0.7423], ["O", 0.7097, 0.3585, 0.8038], ["O", 0.5111, 0.6197, 0.7941], ["Ta", 0.6455, 0.0661, 0.7777], ["Y", 0.3557, 0.6837, 0.829], ["O", 0.1137, 0.3224, 0.7501], ["O", 0.0551, 0.3918, 0.5638], ["O", 0.2646, 0.8203, 0.7322], ["Y", 0.2998, 0.9714, 0.5212], ["O", 0.5301, 0.4693, 0.4895], ["Y", 0.3808, 0.9434, 0.6913], ["O", 0.5711, 0.9974, 0.9055], ["Ta", 0.4681, 0.4884, 0.6982], ["Ta", 0.626, 0.722, 0.6745], ["O", 0.7882, 0.3664, 0.5582], ["Y", 0.9579, 0.979, 0.8288], ["Y", 0.0148, 0.4355, 0.6864], ["O", 0.6846, 0.5525, 0.9661], ["O", 0.5555, 0.8767, 0.6604], ["Y", 0.9014, 0.646, 0.8411], ["O", 0.6293, 0.145, 0.4635], ["O", 0.1439, 0.6444, 0.9792], ["O", 0.2094, 0.059, 0.4636], ["O", 0.6686, 0.2245, 0.8909], ["O", 0.8182, 0.9604, 0.9704], ["O", 0.544, 0.3814, 0.7357], ["O", 0.4673, 0.9813, 0.4884], ["Y", 0.3573, 0.4453, 0.8941], ["O", 0.4359, 0.6411, 0.8907], ["O", 0.295, 0.2966, 0.5898], ["Y", 0.9409, 0.0627, 0.6987], ["O", 0.826, 0.7276, 0.4813], ["O", 0.1531, 0.5431, 0.6419], ["O", 0.5766, 0.4448, 0.8688], ["O", 0.995, 0.9491, 0.4953], ["O", 0.8732, 0.4035, 0.9798], ["O", 0.7521, 0.9584, 0.7999], ["Y", 0.1825, 0.1273, 0.6292], ["Y", 0.3899, 0.403, 0.5324], ["O", 0.9625, 0.7867, 0.7936], ["O", 0.043, 0.589, 0.899], ["O", 0.2684, 0.8094, 0.6458], ["O", 0.8051, 0.7181, 0.6693], ["O", 0.6737, 0.7627, 0.7306], ["O", 0.876, 0.158, 0.551], ["O", 0.5486, 0.126, 0.8214], ["O", 0.1815, 0.6913, 0.7993], ["O", 0.7748, 0.5995, 0.5596], ["O", 0.3737, 0.8908, 0.9773], ["O", 0.5801, 0.0908, 0.5794], ["O", 0.0504, 0.201, 0.4668], ["O", 0.0187, 0.8254, 0.9573], ["O", 0.3249, 0.4857, 0.8253], ["Ta", 0.159, 0.1535, 0.7573], ["O", 0.9732, 0.0782, 0.6305], ["Y", 0.1703, 0.5, 0.7816], ["O", 0.2343, 0.1754, 0.8108], ["Y", 0.0093, 0.7524, 0.5024], ["Y", 0.7517, 0.5237, 0.5018], ["O", 0.8651, 0.4547, 0.6415], ["O", 0.8863, 0.2821, 0.8533], ["Ta", 0.0934, 0.7404, 0.911], ["O", 0.6369, 0.5316, 0.6793], ["O", 0.7781, 0.636, 0.7924], ["O", 0.003, 0.2364, 0.9459]]}, "structure_after_r2scan": {"lattice_angstrom": [[11.229, 0.0, 0.0], [0.0, 11.229, 0.0], [0.0, 0.0, 32.075]], "sites_fractional": [["Ge", 0.0282, 0.0256, 0.4483], ["Ge", 0.2156, 0.2027, 0.4483], ["Ge", 0.0076, 0.514, 0.4332], ["Ge", 0.2189, 0.748, 0.4413], ["Ge", 0.5169, 0.0222, 0.4367], ["Ge", 0.7188, 0.2338, 0.4315], ["Ge", 0.517, 0.5082, 0.4348], ["Ge", 0.7406, 0.726, 0.4321], ["Ge", 0.3662, 0.1264, 0.3947], ["Ge", 0.3662, 0.6273, 0.3992], ["Ge", 0.8745, 0.1147, 0.3979], ["Ge", 0.873, 0.6194, 0.3864], ["Si", 0.1327, 0.3677, 0.3992], ["Si", 0.1186, 0.8851, 0.3947], ["Si", 0.6177, 0.3742, 0.3882], ["Si", 0.6303, 0.8811, 0.3957], ["Si", 0.2489, 0.9972, 0.3506], ["Si", 0.2474, 0.4962, 0.3532], ["Si", 0.7521, 0.9978, 0.3508], ["Si", 0.7459, 0.4939, 0.3475], ["Ge", 0.9998, 0.2502, 0.3534], ["Ge", 0.0045, 0.7552, 0.3493], ["Ge", 0.4927, 0.2461, 0.3488], ["Ge", 0.4997, 0.7528, 0.3534], ["Ge", 0.1264, 0.1236, 0.3063], ["Ge", 0.3736, 0.3764, 0.3063], ["Ge", 0.1264, 0.6236, 0.3063], ["Ge", 0.3736, 0.8764, 0.3063], ["Ge", 0.6264, 0.1236, 0.3063], ["Ge", 0.8736, 0.3764, 0.3063], ["Ge", 0.6264, 0.6236, 0.3063], ["Ge", 0.8736, 0.8764, 0.3063], ["Ge", 0.0014, 0.9986, 0.2616], ["Ge", 0.2486, 0.2514, 0.2616], ["Ge", 0.0014, 0.4986, 0.2616], ["Ge", 0.2486, 0.7514, 0.2616], ["Ge", 0.5014, 0.9986, 0.2616], ["Ge", 0.7486, 0.2514, 0.2616], ["Ge", 0.5014, 0.4986, 0.2616], ["Ge", 0.7486, 0.7514, 0.2616], ["Ge", 0.3736, 0.1236, 0.2178], ["Ge", 0.3736, 0.6236, 0.2178], ["Ge", 0.8736, 0.1236, 0.2178], ["Ge", 0.8736, 0.6236, 0.2178], ["Si", 0.1264, 0.3764, 0.2178], ["Si", 0.1264, 0.8764, 0.2178], ["Si", 0.6264, 0.3764, 0.2178], ["Si", 0.6264, 0.8764, 0.2178], ["Si", 0.2486, 0.9986, 0.175], ["Si", 0.2486, 0.4986, 0.175], ["Si", 0.7486, 0.9986, 0.175], ["Si", 0.7486, 0.4986, 0.175], ["Ge", 0.0014, 0.2514, 0.175], ["Ge", 0.0014, 0.7514, 0.175], ["Ge", 0.5014, 0.2514, 0.175], ["Ge", 0.5014, 0.7514, 0.175], ["Ge", 0.1264, 0.1236, 0.1313], ["Ge", 0.3736, 0.3764, 0.1313], ["Ge", 0.1264, 0.6236, 0.1313], ["Ge", 0.3736, 0.8764, 0.1313], ["Ge", 0.6264, 0.1236, 0.1313], ["Ge", 0.8736, 0.3764, 0.1313], ["Ge", 0.6264, 0.6236, 0.1313], ["Ge", 0.8736, 0.8764, 0.1313], ["Ge", 0.0042, 0.0004, 0.0863], ["Ge", 0.2461, 0.254, 0.0831], ["Ge", 0.9999, 0.5005, 0.0854], ["Ge", 0.2559, 0.7484, 0.0873], ["Ge", 0.4947, 0.0026, 0.0874], ["Ge", 0.7473, 0.2521, 0.087], ["Ge", 0.5016, 0.4983, 0.0835], ["Ge", 0.7486, 0.7503, 0.0859], ["Ge", 0.3657, 0.1164, 0.0394], ["Ge", 0.3755, 0.6278, 0.0384], ["Ge", 0.8778, 0.1303, 0.0438], ["Ge", 0.8691, 0.6213, 0.0402], ["Si", 0.1255, 0.3873, 0.038], ["Si", 0.1402, 0.8805, 0.0454], ["Si", 0.6271, 0.3703, 0.04], ["Si", 0.6246, 0.8833, 0.0459], ["Si", 0.2604, 0.9777, 0.9942], ["Si", 0.231, 0.5298, 0.9949], ["Si", 0.7368, 0.0173, 0.0066], ["Si", 0.7616, 0.4787, 0.998], ["Ge", 0.9742, 0.279, 0.9965], ["Ge", 0.0292, 0.7398, 0.0065], ["Ge", 0.5211, 0.2126, 0.9981], ["Ge", 0.4899, 0.783, 0.9977], ["Y", 0.4092, 0.8423, 0.9019], ["Y", 0.6631, 0.2008, 0.5362], ["O", 0.7052, 0.7268, 0.8684], ["O", 0.3009, 0.493, 0.7257], ["O", 0.1539, 0.9895, 0.5722], ["Y", 0.7175, 0.88, 0.9117], ["Y", 0.473, 0.2103, 0.6195], ["Y", 0.8506, 0.6599, 0.7326], ["O", 0.9899, 0.4548, 0.8185], ["Ta", 0.7159, 0.3396, 0.8598], ["Y", 0.2088, 0.1541, 0.8825], ["O", 0.1274, 0.9416, 0.7877], ["Y", 0.673, 0.4575, 0.605], ["Ta", 0.1668, 0.3948, 0.5985], ["O", 0.4083, 0.3853, 0.6499], ["O", 0.858, 0.4432, 0.733], ["O", 0.6149, 0.6934, 0.6123], ["O", 0.6376, 0.6096, 0.4489], ["O", 0.6639, 0.27, 0.6372], ["O", 0.0645, 0.0362, 0.875], ["O", 0.4393, 0.836, 0.8312], ["Y", 0.5583, 0.8893, 0.5913], ["Y", 0.497, 0.4234, 0.7992], ["Y", 0.9394, 0.2933, 0.5122], ["Y", 0.2101, 0.8042, 0.5843], ["O", 0.0845, 0.2849, 0.6404], ["O", 0.2988, 0.4713, 0.957], ["O", 0.6428, 0.1133, 0.9881], ["Y", 0.9755, 0.0251, 0.9329], ["O", 0.2257, 0.7662, 0.8899], ["Y", 0.2249, 0.6508, 0.6858], ["O", 0.4348, 0.6454, 0.6828], ["Y", 0.6106, 0.5913, 0.9038], ["O", 0.5134, 0.9618, 0.7542], ["O", 0.2973, 0.222, 0.4953], ["O", 0.2069, 0.8047, 0.4939], ["O", 0.357, 0.0272, 0.8782], ["O", 0.4628, 0.2065, 0.9458], ["Y", 0.8215, 0.7173, 0.6006], ["O", 0.1829, 0.0328, 0.957], ["Y", 0.9872, 0.38, 0.8919], ["O", 0.7638, 0.8891, 0.5814], ["O", 0.1087, 0.0826, 0.7004], ["O", 0.9746, 0.7902, 0.8732], ["O", 0.7613, 0.3069, 0.4783], ["Y", 0.9013, 0.3075, 0.7828], ["Ta", 0.5004, 0.1379, 0.8917], ["O", 0.0023, 0.7736, 0.5673], ["O", 0.0609, 0.6019, 0.725], ["Y", 0.6225, 0.7511, 0.7971], ["O", 0.3794, 0.8671, 0.5629], ["Ta", 0.0933, 0.7966, 0.7602], ["O", 0.1684, 0.3411, 0.889], ["O", 0.5316, 0.3331, 0.5656], ["O", 0.8855, 0.2349, 0.6878], ["Y", 0.7164, 0.3348, 0.6999], ["O", 0.5543, 0.7626, 0.9472], ["O", 0.2967, 0.0646, 0.7443], ["Y", 0.3602, 0.0047, 0.8057], ["O", 0.985, 0.8457, 0.7171], ["O", 0.938, 0.4802, 0.482], ["O", 0.3935, 0.2524, 0.869], ["O", 0.7924, 0.4768, 0.8824], ["O", 0.0981, 0.6385, 0.4524], ["Y", 0.9362, 0.9778, 0.5672], ["O", 0.2513, 0.4906, 0.5594], ["O", 0.8403, 0.9921, 0.8851], ["O", 0.3539, 0.0758, 0.6498], ["O", 0.9685, 0.1074, 0.7723], ["Y", 0.881, 0.2533, 0.6152], ["O", 0.7108, 0.1537, 0.7413], ["O", 0.6932, 0.3412, 0.8025], ["O", 0.4947, 0.608, 0.7915], ["Ta", 0.6318, 0.0532, 0.7781], ["Y", 0.3388, 0.6697, 0.8262], ["O", 0.0972, 0.3011, 0.7507], ["O", 0.032, 0.3573, 0.5666], ["O", 0.2488, 0.7969, 0.7325], ["Y", 0.3, 0.9903, 0.5163], ["O", 0.507, 0.4496, 0.4855], ["Y", 0.3642, 0.9299, 0.6938], ["O", 0.5591, 0.9799, 0.905], ["Ta", 0.4477, 0.4718, 0.6954], ["Ta", 0.6057, 0.7067, 0.673], ["O", 0.7735, 0.3566, 0.5557], ["Y", 0.9422, 0.9602, 0.8282], ["Y", 0.0017, 0.4146, 0.6859], ["O", 0.6828, 0.5417, 0.9637], ["O", 0.5364, 0.8637, 0.6615], ["Y", 0.8868, 0.6279, 0.8394], ["O", 0.6157, 0.1364, 0.4599], ["O", 0.1353, 0.6366, 0.9789], ["O", 0.1942, 0.037, 0.4563], ["O", 0.654, 0.2108, 0.8911], ["O", 0.8064, 0.9493, 0.9696], ["O", 0.5278, 0.3689, 0.7333], ["O", 0.4574, 0.9607, 0.4812], ["Y", 0.3411, 0.4304, 0.8914], ["O", 0.422, 0.6283, 0.8879], ["O", 0.2784, 0.264, 0.5898], ["Y", 0.9241, 0.0459, 0.6982], ["O", 0.8187, 0.7183, 0.4799], ["O", 0.1424, 0.5158, 0.6407], ["O", 0.5601, 0.429, 0.8669], ["O", 0.9758, 0.9469, 0.493], ["O", 0.8683, 0.3934, 0.9792], ["O", 0.737, 0.9431, 0.7995], ["Y", 0.1681, 0.1073, 0.6314], ["Y", 0.3758, 0.3711, 0.5299], ["O", 0.9435, 0.7693, 0.792], ["O", 0.0309, 0.5714, 0.8991], ["O", 0.2447, 0.8142, 0.6478], ["O", 0.7845, 0.7007, 0.6671], ["O", 0.6543, 0.7427, 0.7292], ["O", 0.8565, 0.1459, 0.5493], ["O", 0.5354, 0.1111, 0.8227], ["O", 0.16, 0.6718, 0.7991], ["O", 0.7559, 0.5871, 0.5591], ["O", 0.3647, 0.8826, 0.9767], ["O", 0.5546, 0.0817, 0.5753], ["O", 0.0477, 0.1924, 0.4657], ["O", 0.0092, 0.8156, 0.9565], ["O", 0.3119, 0.4701, 0.8229], ["Ta", 0.141, 0.1314, 0.7591], ["O", 0.9586, 0.0606, 0.6291], ["Y", 0.1547, 0.4824, 0.7799], ["O", 0.2137, 0.1529, 0.8129], ["Y", 0.9998, 0.7538, 0.5005], ["Y", 0.7432, 0.51, 0.5015], ["O", 0.8491, 0.4348, 0.6414], ["O", 0.8705, 0.2652, 0.8519], ["Ta", 0.0786, 0.7246, 0.9103], ["O", 0.6161, 0.516, 0.6756], ["O", 0.7607, 0.6186, 0.7913], ["O", 0.9939, 0.2232, 0.9449]]}, "definitions": "The barrier for holes is the channel's valence edge less the insulator's, and that for electrons is the insulator's conduction edge less the channel's. By our own rule, the glass's valence edge passes over one filled level for every 20 anions, which in oxides usually puts it 0.2 to 0.7 eV under the highest, and with nitrogen can put it further. Its conduction edge passes over up to as many empty levels that are spread over fewer than ten atoms.", "run_times": ["r²SCAN and HSE06 on the channel's crystal in our DFT code (8 atoms): 227 s on 16 vCPUs (AMD EPYC).", "melt, quench and vibrations of the glass with PET-MAD, 6 runs (97 atoms): 1,615 to 3,636 s each on 4 vCPUs (AMD EPYC).", "r²SCAN relaxation of the glass in our DFT code, 6 runs (97 atoms): 122 to 611 s each on 16 vCPUs (AMD EPYC, Intel Xeon).", "levels of the glass in our DFT code, once with HSE06 and twice with dielectric-dependent PBE0, 6 runs (97 atoms): 213 to 469 s each on 16 vCPUs (AMD EPYC, Intel Xeon).", "melt and quench of the insulator on the channel with PET-MAD, 10 runs (223 atoms): 535 to 1,712 s each on 16 vCPUs (AMD EPYC, Intel Xeon).", "r²SCAN relaxation of the stack in our DFT code, 10 runs (223 atoms): 202 to 506 s each on 16 vCPUs (AMD EPYC, Intel Xeon)."]}